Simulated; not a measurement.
{"formula": "SiC", "space_group": "P3m1", "property": "Seebeck coefficient against doping and temperature", "of": {"carriers": "holes"}, "method": {"name": "Boltzmann equation at a constant relaxation time, on HSE06's bands with spin–orbit coupling, as our own script fitted them to its levels and r²SCAN's", "program": "The DFT code and BoltzTraP2 26.3.1", "known_error": "In our only tests with gaps over 1 eV in r²SCAN, on three oxides and TiCoSb, whose gaps reach 2.2 eV, it fell short of all 14 measured coefficients, typically by a third. Our checks add no k-points between the lines that a note describes, so a value can occasionally be off by several times what they show, above all where many bands cross near an edge, as in a supercell."}, "notes": ["Each mass is that of one parabolic band with as many holes and the same conductivity or Seebeck coefficient.", "The values without an axis are for grains of all orientations side by side.", "While one sign of carrier conducts, the coefficient depends on how the relaxation time changes with energy, and not on its length. The second set of values has scattering in proportion to the density of states, which in doped crystals missed measurements by more, nearly always falling short, and sometimes had the wrong sign.", "The highest power factor is sought among the dopings of 10¹⁷ to 10²¹ per cm³ that give the coefficient the carriers' own sign, and leave the Fermi level within 0.5 eV of the gap.", "Doping only moves the Fermi level in the static crystal's bands, which is crude at 10²¹ per cm³. Phonon drag and polarons are left out, and whether the crystal can be so doped or so heated isn't calculated.", "The remaining notes are on the crystal's structure and ground state.", "The gap in r²SCAN is typically 20 to 30% too narrow, by our tests."], "structure": {"cell": {"a": 3.078, "c": 47.85}, "sites": [["Si", "1a", 0, 0, 0], ["Si", "1a", 0, 0, 0.1053], ["Si", "1a", 0, 0, 0.2106], ["Si", "1a", 0, 0, 0.3159], ["Si", "1a", 0, 0, 0.5264], ["Si", "1a", 0, 0, 0.6842], ["Si", "1a", 0, 0, 0.8947], ["Si", "1b", "1/3", "2/3", 0.0527], ["Si", "1b", "1/3", "2/3", 0.2632], ["Si", "1b", "1/3", "2/3", 0.4211], ["Si", "1b", "1/3", "2/3", 0.6316], ["Si", "1b", "1/3", "2/3", 0.7368], ["Si", "1b", "1/3", "2/3", 0.8421], ["Si", "1c", "2/3", "1/3", 0.1579], ["Si", "1c", "2/3", "1/3", 0.3684], ["Si", "1c", "2/3", "1/3", 0.4737], ["Si", "1c", "2/3", "1/3", 0.579], ["Si", "1c", "2/3", "1/3", 0.7895], ["Si", "1c", "2/3", "1/3", 0.9474], ["C", "1a", 0, 0, 0.0395], ["C", "1a", 0, 0, 0.1447], ["C", "1a", 0, 0, 0.25], ["C", "1a", 0, 0, 0.3553], ["C", "1a", 0, 0, 0.5659], ["C", "1a", 0, 0, 0.7238], ["C", "1a", 0, 0, 0.9342], ["C", "1b", "1/3", "2/3", 0.0922], ["C", "1b", "1/3", "2/3", 0.3028], ["C", "1b", "1/3", "2/3", 0.4607], ["C", "1b", "1/3", "2/3", 0.671], ["C", "1b", "1/3", "2/3", 0.7763], ["C", "1b", "1/3", "2/3", 0.8816], ["C", "1c", "2/3", "1/3", 0.1975], ["C", "1c", "2/3", "1/3", 0.4079], ["C", "1c", "2/3", "1/3", 0.5132], ["C", "1c", "2/3", "1/3", 0.6185], ["C", "1c", "2/3", "1/3", 0.8291], ["C", "1c", "2/3", "1/3", 0.987]], "relaxed_in": "r²SCAN", "starting_structure": "a measured one from the Crystallography Open Database"}, "values": {"net_doping_per_cm3": [1e+18, 1e+19, 1e+20, 1e+21], "seebeck_coefficient_microvolt_per_K": {"300 K": [609, 411, 221, 70], "600 K": [698, 499, 303, 122], "900 K": [745, 547, 349, 160]}, "seebeck_coefficient_with_scattering_by_density_of_states_microvolt_per_K": {"300 K": [556, 359, 175, 52], "600 K": [651, 453, 260, null], "900 K": [701, 502, 306, 124]}, "seebeck_coefficient_by_axis_microvolt_per_K": {"a": {"300 K": [606, 409, 219, 70], "600 K": [698, 500, 304, 123], "900 K": [747, 548, 351, 162]}, "c": {"300 K": [null, null, null, null], "600 K": [null, null, null, null], "900 K": [null, null, null, null]}}, "conductivity_over_relaxation_time_1e18_per_ohm_m_s": {"300 K": [null, null, null, null], "600 K": [null, null, null, null], "900 K": [null, null, null, null]}, "conductivity_over_relaxation_time_by_axis_1e18_per_ohm_m_s": {"a": {"300 K": [0.018, 0.18, 1.9, 22], "600 K": [0.02, 0.2, 2.0, 22], "900 K": [0.021, 0.21, 2.1, 22]}, "c": {"300 K": [null, null, null, null], "600 K": [null, null, null, null], "900 K": [null, null, null, null]}}, "fermi_level_below_the_valence_band_top_eV": {"300 K": [-0.11, -0.05, 0.02, 0.16], "600 K": [-0.28, -0.16, -0.03, 0.15], "900 K": [-0.47, -0.29, -0.1, 0.13]}, "conductivity_mass_in_electron_masses": {"300 K": [null, null, null, null], "600 K": [null, null, null, null], "900 K": [null, null, null, null]}, "seebeck_mass_in_electron_masses": {"300 K": [2.4, 2.4, 2.5, 2.4], "600 K": [2.4, 2.4, 2.4, 2.3], "900 K": [2.3, 2.3, 2.3, 2.2]}, "highest_power_factor_over_relaxation_time_1e10_W_per_m_K2_s": {"300 K": null, "600 K": null, "900 K": null}, "doping_at_that_power_factor_per_cm3": {"300 K": null, "600 K": null, "900 K": null}, "seebeck_coefficient_at_that_power_factor_microvolt_per_K": {"300 K": null, "600 K": null, "900 K": null}, "gap_of_these_bands_eV": 2.86}, "ground_state": {"method": "r²SCAN", "program": "dft", "energy_above_hull_meV_per_atom": 0, "magnetic_order": "none"}, "notes_on_the_results": {"notes": ["The bands are r²SCAN's, corrected by a fit to HSE06's own levels at 37 k-points. Near the edges the fit misses a point that is left out of it by about 1 meV, on average.", "The bands have a gap of 2.86 eV, against a gap of 2.34 eV in r²SCAN with spin–orbit coupling.", "The sums count the calculated bands' states within 1.2 eV of the band edges, with BoltzTraP2's limit on the Fermi function's argument (fd._FD_XMAX) set to 60. For the second set, our script finds the mean squared velocity at each energy in bins of 0.005 meV, on up to eight randomly shifted k-meshes.", "BoltzTraP2 interpolated the bands from 309 k-points that symmetry leaves distinct, and misses further points near the edges by about 7 meV. The crystal's lattice planes lie up to 47.9 Å apart, so each k-point near a band edge was put on a line of 16 across the zone, at right angles to those planes. As a check, the sums were repeated with lines of half as many, and with a Fourier series that is smoother from one line to the next, each time with other random shifts. That changes the given tables of Seebeck coefficients and conductivities by 5% or less, with a coefficient's size taken as at least 86 μV/K and at most 500. Any that it changes by over 5%, or doesn't give, is null, as is an axis's coefficient wherever its conductivity is. So is any mass or power factor that rests on one, or itself changes by over 10%, or whose best doping isn't settled."]}, "run_times": {"this_property": ["r²SCAN+SOC single point with band energies, 4 runs (38 atoms, 64 k-points): from 17 s (bands at 7 k-points) to 50 s (bands at 55 k-points) on 16 vCPUs (AMD EPYC), summing to 2.3 min.", "Gaussian-process model of a hybrid's correction to the bands, 3 runs: 1 s each on 4 vCPUs (AMD EPYC), summing to 3 s.", "HSE06+SOC single point with band energies, 5 runs (38 atoms, 36 k-points, bands at 6 k-points, light settings): 4.2 to 7.5 min each on 32 vCPUs, summing to 29 min.", "r²SCAN+SOC single point with band energies, 3 runs (38 atoms, 64 k-points, bands at 87 k-points): 3.6 to 14 min each on 16 vCPUs (Intel Xeon), summing to 22 min.", "BoltzTraP2, band interpolation and Boltzmann transport, 3 runs (38 atoms, 92 bands): from 3.8 min (161 irreducible k-points) to 18 min (309 irreducible k-points) on 4 vCPUs (AMD EPYC), summing to 35 min.", "Together these used 24 vCPU-hours."]}}